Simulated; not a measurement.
{"formula": "Cu2Ga", "space_group": "P-62m", "property": "optical response and colour of a metal", "method": {"name": "r²SCAN", "program": "dft", "known_error": "In our tests on 21 metals, its reflectance near 633 nm missed the measured one by 4 percentage points in the median, but by 19 to 28 in copper, TiN and AuAl₂, and in an earlier test by 38 in VN."}, "notes": ["The spectrum is that of independent particles, without local fields or spin–orbit coupling. The free electrons' damping isn't calculated, but taken as 0.1 eV. The transitions between bands are smeared by 0.1 eV, and their lifetimes, which would smooth peaks and dips, are left out.", "A reflectance is a flat surface's at normal incidence, and the colour is that of its mirror reflection in daylight. They and ε are means over polarisations. The film is free-standing and has that mean ε, and the sunlight is AM1.5G. The sphere is far smaller than the wavelength, and a value for a range is a mean over photon energy. The dip is the lowest clear local minimum from 390 to 750 nm, and its place is only rough.", "r²SCAN puts the filled d bands of Cu too high, so any transitions from them begin too low, in a true metal by some tenths of an eV.", "The lowest plasmon is taken as the first energy at which ε₁ rises through zero with an ε₂ under 2, or under 5 if that zero is sharp. The strongest peak of energy loss can lie far higher. Over 8 eV ε₁ often grazes zero, so the plasmon can be many eV wide, and another zero could have counted. Its energy hasn't been tested against measurement."], "values": {"unscreened_plasma_energy_of_free_electrons_eV": 7.3, "least_unscreened_plasma_energy_over_polarisations_eV": 6.04, "polarisation_of_plasmon_and_onset": "across c", "lowest_plasmon_eV": 14.69, "interband_onset_eV": null, "reflectance_percent": {"450 nm": 61, "550 nm": 54, "633 nm": 60, "650 nm": 62}, "permittivity_at_633_nm": {"ε1": -7.2, "ε2": 18}, "dip_in_reflectance": {"wavelength_nm": 570, "reflectance_percent": 53}, "interband_ε2": {"0.5 eV": 40, "0.75 eV": 27, "1 eV": 24, "1.25 eV": 19, "1.5 eV": 17, "2 eV": 17, "3 eV": 14, "5 eV": 6.8}, "plasmonic_quality_−ε1/ε2_at_633_nm": 0.41, "colour_CIELAB": {"L*": 80, "a*": 2, "b*": -5, "C*": 5}, "sunlight_absorbed_by_an_opaque_piece_percent": 30, "daylight_through_a_10_nm_film_percent": 23, "width_of_hyperbolic_range_eV": 0.0, "absorption_of_a_small_sphere_in_water_um2_per_um3": {"400 to 700 nm": 15, "700 to 1350 nm": 4.2}, "mean_interband_ε2_from_800_to_2500_nm": 24}, "structure": {"cell": {"a": 7.045, "c": 2.63}, "sites": [["Cu", "3f", 0.3621, 0, 0], ["Cu", "3g", 0.6947, 0, 0.5], ["Ga", "1a", 0, 0, 0], ["Ga", "2d", "1/3", "2/3", 0.5]], "relaxed_in": "r²SCAN", "starting_structure": "a calculated one from the Alexandria database"}, "ground_state": {"method": "r²SCAN", "program": "dft", "energy_above_hull_meV_per_atom": 34, "magnetic_order": "none"}, "notes_on_the_results": {"notes": ["The free electrons' plasma energy is 7.30 eV (7.9 across c and 6.0 along c). The plasmon is given for light polarised across c, where the crystal conducts best. That polarisation's ε₁ first rises through zero at 2.14 eV, but with an ε₂ of 13 that is too damped to count as a plasmon. The lowest zero that is sharp, or has little loss, is the plasmon at 14.69 eV.", "For light polarised across c, the ε₂ of the transitions between bands is already over 1 at 0.3 eV, the lowest energy that is looked at, so no onset is given. A clear window, in which it stays under 1 just above the plasmon, is looked for only where the plasmon lies under 5 eV.", "At 633 nm, depending on the polarisation, it reflects 57% across c and 67% along c, a contrast of 9 points by the unrounded values.", "Between 0.5 and 5 eV, a small sphere of it in water absorbs with its most prominent peak at 2.04 eV, where its cross-section for each volume is 15 μm² per μm³ and ε is −3.2 + 11i for the polarisation that absorbs most. By 5 eV that cross-section has risen further, to 80. The sphere's plasmon needs ε₁ near −3.5 and a small ε₂.", "From 2.15 eV to 2.44 eV, ε₁ is negative for one polarisation and positive for another. But to count as hyperbolic it has to be larger in size than ε₂ in both, and no such range is 0.05 eV wide. Within that stretch it comes nearest at 2.28 eV, where ε is 2.3 + 17i across c and −13 + 25i along c."]}, "run_times": {"this_property": ["r²SCAN single point with independent-particle optics (9 atoms, 576 k-points, 116 bands, k·p interpolation between the k-points): 94 s on 4 vCPUs (AMD EPYC)."]}}